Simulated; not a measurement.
{"step": "the O vacancy + H₂ → 2 H on its cations", "site": "a vacancy of O", "place": "0.3 Å into the amorphous Hf₀.₅Zr₀.₅O₂ from interface 1, amorphous Hf₀.₅Zr₀.₅O₂ under amorphous SiO₂", "stack": "amorphous Hf₀.₅Zr₀.₅O₂ on amorphous SiO₂", "series": ["the reactions of one O vacancy (at O71, a vacancy of O) in a stack of amorphous Hf₀.₅Zr₀.₅O₂ on amorphous SiO₂, by the reagent", "the step the O vacancy + H₂ → 2 H on its cations, at the O vacancy of amorphous SiO₂ in a stack of amorphous Hf₀.₅Zr₀.₅O₂ on amorphous SiO₂, by its depth at interface 1, amorphous Hf₀.₅Zr₀.₅O₂ under amorphous SiO₂", "the O vacancy + H₂ → 2 H on its cations, at the vacancy that O71 leaves in a stack of amorphous HfO₂ on amorphous SiO₂, and in stacks of the same bonding, by the share of Zr among Hf and Zr"], "model": "The clean cell has 225 atoms and is 11.0 × 11.0 Å in the plane. It repeats 12 Å of amorphous Hf₀.₅Zr₀.₅O₂ and 12 Å of amorphous SiO₂, with no vacuum. The periodic stack has 12 Å of amorphous Hf₀.₅Zr₀.₅O₂ and 12 Å of amorphous SiO₂, with two abrupt interfaces and no hydrogen. Both glasses were melted and quenched together, with walls to keep their cations from mixing, on the learned potential NEP89, and then annealed on the learned potential PET-MAD, while a restraint kept the layers from polarising along the normal. This one was chosen from 12 that r²SCAN relaxed, by their energies, gaps, built-in fields and odd coordinations. It was made with Hf, of which Zr then replaced half. r²SCAN aged it by keeping whichever of 483 local disturbances lowered it, and relaxed its atoms and its period at a fixed area. It is one model of many possible local structures.", "method": "Plane-wave PAW DFT in our DFT code, with waves that fade out about a cutoff of 510 eV and end at 561, the one k-point (¼, ¼, ¼) and 0.01 eV of Gaussian smearing. A model of springs sketched routes for this step, with its possible partners and the sides from which they meet. A learned potential followed those, and proposed 2 routes. The meta-GGA r²SCAN took a single point at each one's top, and relaxed the ends of each, with all atoms free in a fixed lattice. It ran a climbing-image nudged elastic band of five inner images on 1 of them. The screened hybrid HSE06 then relaxed that route's ends and band again. The values in the double range-separated hybrid HISS are single points on HSE06's structures. The values in r²SCAN+rVV10 and the GGA RPBE are single points on r²SCAN's structures. The periodic images of each stage's fitted dipole are removed by this study's own model of layered dielectrics. Every functional's start, top and end were solved with a search for lower electronic states. This is one step at one site of one model, and another mechanism can be lower. The energies have no vibrations, tunnelling or temperature.", "known_errors": "Against 10 measured activation energies of H₂'s reaction with dangling bonds and of the H's loss, with zero-point terms, HSE06 was 0.35 eV off on average (16% of their size). That missed our marks, but beat predicting no change between like cases. The others' mean misses were: HISS 0.36 eV (17%), r²SCAN 0.39 eV (18%). At the Si and Ge of a channel, its barriers counted from H₂ in the gas were on average 0.33 eV too low (21%), and its energies to free an H atom 0.48 eV too high (18%). Some of the measured barriers count from H₂ dissolved in the oxide, which could move that first error by 0.1 eV (6%) either way. Those are all in Si, SiGe, SiC or SiO₂, and no other material's, passivant's or step's energy was checked. In 162 cases drawn at random, a wider search from another seed found a top over 0.1 eV lower in r²SCAN for 11, by up to 1.05 eV (65% of its barrier). In 124 cases, VASP's r²SCAN barrier on the same structures differed by 0.01 eV on average (0.9%). A site alone was relaxed once from the clean stack's structure, with no search for lower forms. ", "notes": ["In HSE06 and r²SCAN the start's H₂ is stretched, so it is bound to the site and not free.", "In r²SCAN another route's start, with the reactants placed otherwise, lies 0.24 eV under this one's, so the barrier from there is that much higher."], "conventions": "The reaction energy is the end's less the start's. Each is this route's own local minimum, with the reactants or the products side by side, and their lowest form can lie well under it. Atoms keep their numbers in the clean stack, but for added ones and the site's own H, which follow those, and z runs across the layers. Each near atom is given in one periodic image, so a bond may cross the cell's edge. An IAO charge is an atom's charge in our DFT code's intrinsic atomic orbitals.", "bonds_in_HSE06": {"broken": ["Zr9–O204", "Zr11–O69", "Hf20–O50", "H226–H227"], "formed": ["Hf8–H227", "Zr9–O100", "Hf14–O50", "Si131–H226"]}, "barrier_eV": {"HSE06": 0.15, "HISS": 0.18, "r²SCAN": 0.1, "r²SCAN+rVV10": 0.11, "RPBE": 0.15}, "reverse_barrier_eV": {"HSE06": 1.29, "HISS": 1.48, "r²SCAN": 1.25, "r²SCAN+rVV10": 1.25, "RPBE": 1.1}, "reaction_energy_eV": {"HSE06": -1.14, "HISS": -1.3, "r²SCAN": -1.14, "r²SCAN+rVV10": -1.14, "RPBE": -0.95}, "eV over the neutral site alone and H₂ in the gas": {"start": {"HSE06": 0.54, "HISS": 0.52, "r²SCAN": 0.43, "r²SCAN+rVV10": 0.32, "RPBE": 0.86}, "top": {"HSE06": 0.68, "HISS": 0.7, "r²SCAN": 0.53, "r²SCAN+rVV10": 0.43, "RPBE": 1.01}, "end": {"HSE06": -0.6, "HISS": -0.78, "r²SCAN": -0.72, "r²SCAN+rVV10": -0.82, "RPBE": -0.09}}, "agreement_of_the_functionals": {"spread_of_the_barrier": "0.08 eV, or 53% of HSE06's barrier", "all_give_the_reaction_energy_one_sign": true}, "paths": {"HSE06": {"distance_along_it_angstrom": [0.0, 0.79, 1.63, 2.43, 3.16, 4.06, 4.8], "uncorrected_energy_eV": [0.0, 0.15, -0.34, -0.54, -0.84, -1.04, -1.13], "lengths_angstrom": {"Hf8–H227": [4.05, 3.7, 3.51, 3.05, 2.44, 2.08, 2.03], "Zr9–O100": [3.5, 3.31, 3.04, 2.53, 2.23, 2.16, 2.14], "Zr9–O204": [2.48, 2.53, 2.58, 2.81, 2.97, 3.05, 3.11], "Zr11–O69": [2.59, 2.59, 2.59, 2.71, 2.86, 3.08, 3.28], "Hf14–O50": [2.99, 3.03, 3.08, 3.05, 2.97, 2.54, 2.26], "Zr19–H227": [2.16, 1.95, 1.93, 1.95, 2.01, 2.04, 2.02], "Hf20–O50": [2.28, 2.26, 2.23, 2.26, 2.32, 2.75, 3.13], "Si131–H226": [2.16, 1.76, 1.49, 1.48, 1.48, 1.47, 1.48], "H226–H227": [0.79, 1.02, 1.82, 1.87, 1.89, 1.89, 1.87]}}, "r²SCAN": {"distance_along_it_angstrom": [0.0, 0.72, 1.49, 2.25, 3.07, 3.91, 4.69], "uncorrected_energy_eV": [0.0, 0.1, -0.35, -0.58, -0.89, -1.05, -1.14], "lengths_angstrom": {"Hf8–H227": [4.02, 3.7, 3.52, 3.09, 2.39, 2.07, 2.02], "Zr9–O100": [3.46, 3.27, 3.04, 2.56, 2.24, 2.18, 2.16], "Zr9–O204": [2.49, 2.54, 2.58, 2.78, 2.93, 3.02, 3.09], "Zr11–O69": [2.52, 2.54, 2.53, 2.62, 2.77, 3.01, 3.22], "Hf14–O50": [2.98, 3.01, 3.05, 3.03, 2.95, 2.57, 2.26], "Zr19–H227": [2.14, 1.96, 1.92, 1.95, 2.02, 2.04, 2.02], "Hf20–O50": [2.27, 2.25, 2.23, 2.25, 2.32, 2.68, 3.1], "Si131–H226": [2.13, 1.78, 1.49, 1.48, 1.48, 1.47, 1.48], "H226–H227": [0.79, 1.01, 1.77, 1.88, 1.9, 1.89, 1.88]}}}, "hydrogen's_vibrations_in_r²SCAN": {"moving_atoms_with_all_others_held": ["H226", "H227"], "harmonic_modes_per_cm": {"start": [477, 673, 794, 840, 1301, 3491], "top": ["359i", 676, 1140, 1222, 1578, 1663], "end": [707, 830, 962, 1242, 1440, 2220], "H₂ in the gas": [4437]}, "zero_point_energy_to_add_eV": {"barrier": {"H": -0.08, "D": -0.057}, "top_over_H₂_in_the_gas": {"H": 0.11, "D": 0.08}, "reverse_barrier": {"H": -0.069, "D": -0.049}, "reaction_energy": {"H": -0.011, "D": -0.008}}}, "rates": {"about": "Estimates as (kT/h) exp(−barrier/kT), with any zero-point term above, and with no entropy or tunnelling. They are for atoms that already lie as at that end, so the supply of a reactant isn't in them. A barrier under 0.15 eV has none, nor has a path with no top between its ends, or an end that is held or that lies over a dip. The isotope ratio is from the harmonic partition functions of the modes above. An error of 0.1 eV is a factor of 18 at 125 °C, and of 6 at 400 °C.", "reverse at 125 °C": {"log10_per_second": {"HSE06": -2.5, "HISS": -4.9, "r²SCAN": -2.0, "r²SCAN+rVV10": -2.0, "RPBE": -0.1}, "spread_in_decades": 4.8, "rate_over_that_with_D_for_every_moving_H": 2.0}, "reverse at 400 °C": {"log10_per_second": {"HSE06": 4.0, "HISS": 2.6, "r²SCAN": 4.3, "r²SCAN+rVV10": 4.3, "RPBE": 5.4}, "spread_in_decades": 2.8, "rate_over_that_with_D_for_every_moving_H": 1.6}}, "electrons_in_HSE06": {"gap of amorphous Hf₀.₅Zr₀.₅O₂, eV": 5.31, "start": {"iao_charges": {"H226": 0.03, "H227": 0.01, "Si131": 1.12, "Zr19": 1.36}, "localised orbitals over the valence edge of amorphous Hf₀.₅Zr₀.₅O₂": [{"eV": 1.6, "spin": "both", "filling": 1.0, "largest_shares": {"Si131": 0.34, "Zr19": 0.13, "H226": 0.12, "O76": 0.08}}]}, "top": {"iao_charges": {"H226": -0.03, "H227": -0.13, "Si131": 1.34, "Zr19": 1.32}, "localised orbitals over the valence edge of amorphous Hf₀.₅Zr₀.₅O₂": [{"eV": 1.52, "spin": "both", "filling": 1.0, "largest_shares": {"H227": 0.26, "Si131": 0.16, "H226": 0.16, "Zr19": 0.12}}]}, "end": {"iao_charges": {"H226": -0.2, "H227": -0.31, "Si131": 1.58, "Zr19": 1.5}, "localised orbitals over the valence edge of amorphous Hf₀.₅Zr₀.₅O₂": [{"eV": 0.04, "spin": "both", "filling": 1.0, "largest_shares": {"H227": 0.35, "O100": 0.12}}, {"eV": 5.14, "spin": "both", "filling": 0.0, "largest_shares": {"Zr19": 0.24, "H227": 0.09, "Zr25": 0.07, "Hf8": 0.06}}]}}, "ends_in_HSE06": {"start": [{"atom": "H226", "bonds_angstrom": {"H227": 0.785, "Zr19": 2.123}, "bond_angles_degrees": [81.8]}, {"atom": "H227", "bonds_angstrom": {"H226": 0.785}}, {"atom": "Si131", "bonds_angstrom": {"O61": 1.655, "O76": 1.665, "O83": 1.672}, "bond_angles_degrees": [103.0, 103.7, 105.3]}, {"atom": "Zr19", "bonds_angstrom": {"O209": 1.939, "O100": 2.075, "O43": 2.084, "H226": 2.123, "O47": 2.151, "O198": 2.286}}], "end": [{"atom": "H226", "bonds_angstrom": {"Si131": 1.476, "Zr19": 2.326}, "bond_angles_degrees": [128.4]}, {"atom": "H227", "bonds_angstrom": {"Zr19": 2.02, "Hf8": 2.026}, "bond_angles_degrees": [115.0]}, {"atom": "Si131", "bonds_angstrom": {"H226": 1.476, "O61": 1.602, "O76": 1.607, "O83": 1.632}, "bond_angles_degrees": [103.2, 108.4, 109.0, 110.5, 111.9, 113.7]}, {"atom": "Zr19", "bonds_angstrom": {"O209": 1.963, "O43": 1.995, "H227": 2.02, "O47": 2.074, "O198": 2.126, "O100": 2.302, "H226": 2.326}}]}, "near_atoms_in_HSE06_angstrom": {"start": {"H227": [0.31, -0.17, 0.21], "H226": [-0.39, 0.08, 0.47], "Zr19": [0.18, 1.82, -0.61], "O198": [1.94, 0.47, -1.16], "O177": [-0.39, -2.22, -0.78], "O100": [-0.54, 0.59, -2.12], "O209": [1.18, 2.06, 1.03], "O207": [1.81, -1.49, 1.35], "Zr25": [0.61, -1.21, -2.4], "Si131": [-1.66, 1.41, 1.59], "O88": [-0.56, -1.64, 2.64], "Si136": [1.03, -1.25, 2.8], "Si148": [0.86, 1.82, 2.6], "O48": [1.2, 0.33, 3.06], "Hf36": [1.08, -3.23, 0.24], "O61": [-2.39, 0.15, 2.39], "Hf40": [3.4, -0.75, -0.21], "O76": [-0.73, 2.11, 2.78], "Hf8": [-2.46, 0.19, -2.73], "O47": [-1.18, 3.44, -0.99], "O220": [-1.37, -1.52, -3.25], "O91": [-3.31, -1.24, -1.5], "O43": [1.16, 3.07, -1.96], "O83": [-2.92, 2.49, 1.33], "Si122": [-1.81, -0.94, 3.43], "Hf14": [2.42, 1.63, -2.84], "O193": [-3.29, 1.75, -1.82], "O50": [4.62, -0.05, -1.72], "Si134": [-4.03, 2.87, 2.5], "O69": [-4.41, -0.05, -3.56], "Zr9": [-0.41, 1.54, -5.49], "O95": [-4.82, 1.5, 2.73], "Hf20": [-5.11, -1.81, -2.42], "O196": [-3.18, 3.57, 3.68], "Zr11": [-3.7, 0.43, -6.0], "O204": [-1.87, 0.87, -7.38]}, "top, those over 0.1 Å from the start": {"H227": [0.0, 0.0, 0.0], "H226": [-0.76, 0.46, 0.51], "O100": [-0.51, 0.69, -2.28], "Si131": [-1.69, 1.36, 1.7], "O61": [-2.42, 0.13, 2.48]}, "end, those over 0.1 Å from the start": {"H227": [-1.23, 0.19, -1.12], "H226": [-1.39, 0.76, 0.65], "Zr19": [0.01, 1.77, -0.91], "O198": [1.56, 0.35, -1.22], "O177": [-0.35, -2.19, -0.86], "O100": [-0.38, 1.01, -3.05], "O209": [0.85, 1.93, 0.85], "O207": [1.68, -1.42, 1.3], "Zr25": [0.59, -1.16, -2.55], "Si131": [-1.92, 1.33, 1.91], "O88": [-0.67, -1.58, 2.62], "Si136": [0.93, -1.2, 2.76], "Si148": [0.76, 1.82, 2.45], "O61": [-2.6, 0.15, 2.75], "Hf40": [3.3, -0.71, -0.22], "O91": [-3.2, -1.3, -1.54], "O83": [-3.02, 2.41, 1.39], "Si122": [-1.87, -1.05, 3.59], "Hf14": [2.52, 1.56, -2.76], "O50": [4.11, 0.42, -1.62], "Si134": [-4.16, 2.9, 2.52], "O69": [-4.53, -0.04, -3.24], "Zr9": [-0.29, 1.49, -5.14], "O95": [-4.97, 1.53, 2.75], "Hf20": [-4.98, -1.9, -2.49], "Zr11": [-3.62, 0.53, -6.34], "O204": [-1.95, 0.84, -7.69]}}, "run_times": ["r²SCAN relaxation in our DFT code (225 atoms): 88 s on 16 vCPUs (AMD EPYC).", "r²SCAN single point with a search for lower states in our DFT code, 5 runs (224 to 226 atoms): 169 to 517 s each on 16 vCPUs (AMD EPYC, Intel Xeon).", "sketches of the reaction's routes from a model of springs: 6 s on 2 vCPUs (AMD EPYC).", "searches for saddles and their ends with a learned potential, and not DFT (226 atoms): 32 s on one shared H100.", "r²SCAN single point in our DFT code, 2 runs (226 atoms): 68 to 79 s each on 16 vCPUs (AMD EPYC, AMD EPYC 9755).", "r²SCAN relaxation of a reaction's end in our DFT code, 4 runs (224 to 226 atoms): 99 to 290 s each on 16 vCPUs (AMD EPYC, Intel Xeon).", "r²SCAN relaxation of a reaction's end in our DFT code (226 atoms): 13 s on one H100.", "r²SCAN elastic band in our DFT code (226 atoms): 1,014 s on 16 vCPUs (AMD EPYC).", "HSE06 relaxation in our DFT code (225 atoms): 561 s on 16 vCPUs (AMD EPYC).", "HSE06 single point with a search for lower states in our DFT code (225 atoms): 45 s on one H200.", "HSE06 relaxation of a reaction's end in our DFT code, 3 runs (224 to 226 atoms): 565 to 813 s each on 16 vCPUs (AMD EPYC, Intel Xeon 6975P-C).", "HSE06 elastic band in our DFT code (226 atoms): 2,981 s on 32 vCPUs (AMD EPYC).", "HSE06 single point with a search for lower states in our DFT code, 4 runs (224 to 226 atoms): 954 to 2,597 s each on 32 vCPUs (AMD EPYC, Intel Xeon).", "HISS single point with a search for lower states in our DFT code, 4 runs (224 to 226 atoms): 1,453 to 2,104 s each on 32 vCPUs (AMD EPYC 9755, Intel Xeon).", "HISS single point with a search for lower states in our DFT code (225 atoms): 69 s on one H200.", "RPBE single point with a search for lower states in our DFT code, 5 runs (224 to 226 atoms): 98 to 194 s each on 16 vCPUs (AMD EPYC, AMD EPYC 9755, Intel Xeon).", "r²SCAN+rVV10 single point with a search for lower states in our DFT code, 5 runs (224 to 226 atoms): 151 to 394 s each on 16 vCPUs (Intel Xeon).", "r²SCAN displacements of hydrogen in our DFT code, 3 runs (226 atoms): 334 to 525 s each on 16 vCPUs (AMD EPYC, AMD EPYC 9755, Intel Xeon)."]}